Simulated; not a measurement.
{"formula": "BaF2", "space_group": "Fm-3m", "property": "the optical frequencies, with the atoms that move in each", "method": {"name": "lattice dynamics at Γ, starting from the crystal as relaxed in MS2", "program": "VASP 6.6.1", "run_in": "MS2", "as_run": ["VASP calculated the vibrations at Γ from displacements in MS2, for the relaxed crystal."], "in_general": "The harmonic frequencies at the zone centre of the primitive cell are calculated in the ground state's own method and magnetic order, for a metal or an insulator. They leave out the longitudinal shift, anharmonicity and the rest of the zone, so they can't show that a crystal is stable. Against 15 or more crystals' measurements, r²SCAN's and HSE06's highest frequency was typically 2 or 3% off, more if soft. Our DFT code gives the force constants, or VASP the forces on displaced atoms, from which our own scripts take them. The scripts impose the crystal's symmetry and the acoustic sum rule, and find the modes."}, "notes": ["VASP calculated the vibrations at Γ from displacements in MS2, for the relaxed crystal."], "structure": {"cell": {"a": 6.186}, "sites": [["Ba", "4a", 0, 0, 0], ["F", "8c", 0.25, 0.25, 0.25]], "relaxed_in": "MS2", "starting_structure": "a measured one from the Crystallography Open Database"}, "values": {"lowest_optical_vibration_at_Γ_in_cm⁻¹": 175, "highest_vibration_at_Γ_without_the_longitudinal_shift_in_cm⁻¹": 239}, "notes_on_the_results": {"notes": ["Optical vibrations at Γ in cm⁻¹, each with the element that has the largest share of its kinetic energy: 175 (×3, 78% F), 239 (×3, 100% F). In a polar crystal these are the transverse frequencies.", "Each element's frequency in cm⁻¹, if one of its atoms moved in every primitive cell, all in step, with the other atoms held, as a root mean square over sites and directions: Ba 81 and F 201. The root mean square of all the frequencies at Γ, with the three acoustic ones as zero, is 171 cm⁻¹."]}, "run_times": {"this_calculation": ["VASP, MS2 forces in one displaced cell for Γ phonons, 2 runs (3 atoms, 6×6×6 k-mesh): 20 to 44 s each on 16 vCPUs (AMD EPYC)."]}}